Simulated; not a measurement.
{"formula": "AlTi4N3", "space_group": "P6_3/mmc", "property": "the elastic constants, and the bulk, shear and Young's moduli", "method": {"name": "small strains, starting from the crystal as relaxed in LAK", "program": "VASP 6.6.1", "run_in": "LAK", "as_run": ["VASP strained the relaxed crystal, in LAK."], "in_general": "The cell is strained slightly along each independent direction, its atoms are relaxed, and the elastic constants are read from the stresses, in the ground state's own method and magnetic order. The moduli are Hill's means for a dense polycrystal at 0 K. They say how a perfect crystal gives at first, and nothing of when it yields or breaks. Our DFT code, VASP or ABINIT gives the forces and stresses, and our own scripts fit the constants to them. Outside our DFT code they also relax the atoms, and they correct VASP's stress for its cutoff."}, "notes": ["VASP strained the relaxed crystal, in LAK."], "structure": {"cell": {"a": 2.999, "c": 23.572}, "sites": [["Al", "2c", "1/3", "2/3", 0.25], ["Ti", "4e", 0, 0, 0.1548], ["Ti", "4f", "1/3", "2/3", 0.054], ["N", "2a", 0, 0, 0], ["N", "4f", "1/3", "2/3", 0.605]], "relaxed_in": "LAK", "starting_structure": "a measured one from the Crystallography Open Database"}, "values": {"bulk_modulus_in_GPa": 210, "shear_modulus_in_GPa": 163, "Young's_modulus_in_GPa": 388}, "notes_on_the_results": {"notes": ["Elastic constants in GPa (atoms relaxed under strains of about 2%, x along a and y in the plane of a and b): C₁₁ = 429, C₁₂ = 106, C₁₃ = 107, C₃₃ = 392, C₄₄ = 171.", "A polycrystal, by Hill's mean: bulk modulus 210 GPa, shear modulus 163 GPa, Young's modulus 388 GPa, Poisson's ratio 0.19."]}, "run_times": {"this_calculation": ["The learned potential PET-OMat, finite-difference Hessian to precondition DFT's relaxation, 4 runs (16 atoms): 11 to 12 s each on 4 vCPUs (AMD EPYC), summing to 46 s.", "VASP, LAK relaxation in a fixed cell for the elastic constants, 2 runs (16 atoms, 1,083 k-points): 22 min (4 steps) and 22 min (3 steps) on 16 vCPUs (AMD EPYC).", "VASP, LAK relaxation in a fixed cell for the elastic constants, 2 runs (16 atoms, 1,083 k-points): 55 min (5 steps) and 94 min (4 steps) on 32 vCPUs.", "Together these used 91 vCPU-hours."]}}